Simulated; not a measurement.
{"material": "GaN with In on 8.33% of the cation sites, as a (0001) film at +1% biaxial strain", "series": ["GaN with 4 X on cation sites, in a cell of 48 formula units, as a film at +1% strain: the element X changes", "GaN with 4 In on cation sites, in a cell of 48 formula units, as a film: the strain changes", "GaN with n In on cation sites, in a cell of 48 formula units, as a film at +1% strain: the number n changes"], "method": "Plane-wave PAW DFT in our DFT code, with static nuclei, in a neutral periodic cell of 48 formula units, Ga44In4N48. Structures were searched with the learned potential PET-MAD, which also proposed the steps, and relaxed on r²SCAN+rVV10's forces at the k-point (¼, ¼, ¼). Values in r²SCAN, PBEsol and LDA are each relaxed again in that functional, on its own lattice, and HSE06's are single points on the r²SCAN+rVV10 structures. Energies, gaps and charges are taken on four k-points that include Γ, after a search for lower electronic states, which also tries spin in the main method, and in the others if the gap is narrow. A gap is between the last filled and the first empty level there, a defect's included. The smooth cutoff is centred at 570 eV, or 510 eV in HSE06. The film is a bulk cell with no surfaces, whose plane is held at this strain from the same composition's stress-free wurtzite phase (positive is tensile). Its height is free. The cations are in one fixed quasi-random arrangement. Coordinations are Hoppe's effective ones, with their weighted bond lengths. The layered structure is the wurtzite's own cell, relaxed with each column's mean buckling held at zero, so it needn't be a minimum. Two cells' levels are lined up by the mean electrostatic potential at their N atoms. There is no vibrational, surface or interface energy.", "known_errors": ["The checks against measurements give mean differences, for r²SCAN+rVV10 unless another method is named. Our marks were set beforehand. A value's is in brackets, and changes between compositions or stresses have to be within 50% of their size, with 80% going the right way.", "The lattice constant a, against AlScN and GaScN films: 0.8% off on 13 values (mark 1%); the changes are 31% off; 9 of 9 go the right way. This met our marks.", "The ratio c/a, against AlScN, AlBN, GaScN and ZnMgO films: 0.9% off on 20 values (mark 1.5%); the changes are 33% off; 12 of 12 go the right way. This met our marks.", "The HSE06 gap, against AlScN, AlBN, AlYN and ZnMgO films: 12% off on 13 values (mark 10%); the changes are 39% off; 7 of 8 go the right way. This missed our marks.", "The dopant's share past which rock salt is lower than wurtzite, against where it first appears in films: 33% off on 4 values (mark 25%). This missed our marks. It's 49% against 35 to 40% in AlScN, 37% against 58% in ZnMgO, and 19% against 30% in AlCrN.", "Other dopants weren't checked, nor the effects of vacancies or strain.", "VASP's r²SCAN+rVV10 differs by 1% on 7 energies (of 339 meV per formula unit on average).", "In undoped crystals, on 33 energies (of 350 meV per formula unit on average), the differences from the RPA are 3% for r²SCAN+rVV10, 5% for r²SCAN, 9% for PBEsol, 6% for LDA and 4% for HSE06.", "A doped cell's stress-free phases are searched twice, the second time harder. So a lower form may remain.", "Another quasi-random arrangement of the dopants changed 36 energies between phases by 5% on average, and 27 meV per formula unit at most."], "energy_over_the_wurtzite_phase_meV_per_formula_unit": {"layered hexagonal (held flat)": {"r²SCAN+rVV10": 518.3, "r²SCAN": 513.1, "PBEsol": 495.3, "LDA": 519.3, "HSE06": 520.2, "methods_agree_on_the_sign": "yes"}}, "lowest_of_these": {"r²SCAN+rVV10": "wurtzite", "r²SCAN": "wurtzite", "PBEsol": "wurtzite", "LDA": "wurtzite", "HSE06": "wurtzite"}, "changes": {"from": "GaN with In on 8.33% of the cation sites, as a (0001) film at 0% biaxial strain", "the layered hexagonal (held flat) phase's energy over the wurtzite phase's, in meV per formula unit": {"r²SCAN+rVV10": -49.9, "r²SCAN": -45.0, "PBEsol": -46.7, "LDA": -50.7, "HSE06": -46.1, "methods_agree_on_the_sign": "yes"}, "the wurtzite phase's gap, in eV": {"r²SCAN+rVV10": -0.08, "r²SCAN": -0.09, "PBEsol": -0.07, "LDA": -0.07, "HSE06": -0.09, "methods_agree_on_the_sign": "yes"}, "the wurtzite phase's last filled and first empty levels, in eV": {"HSE06": [0.01, -0.08]}}, "phases": {"wurtzite": {"search": "PET-MAD relaxed 17 starts, of which 17 kept this phase, and r²SCAN+rVV10 refined 1.", "r²SCAN+rVV10": {"a_A": 3.239, "c_A": 5.19, "c_over_a": 1.603, "mean_u": 0.3796, "least_and_most_buckling_of_a_column_A": [0.54, 0.66], "volume_per_cation_site_A3": 23.58, "by_element": {"Ga": {"coordination": 4.0, "bond_A": 1.958, "bader_charge_e": 1.66}, "In": {"coordination": 4.0, "bond_A": 2.124, "bader_charge_e": 1.58}, "N": {"coordination": 3.9, "bond_A": 1.966, "bader_charge_e": -1.65}}, "mean_stress_in_the_plane_GPa": 4.1}, "r²SCAN": {"a_A": 3.246, "c_A": 5.202}, "PBEsol": {"a_A": 3.244, "c_A": 5.202}, "LDA": {"a_A": 3.214, "c_A": 5.156}, "gap_eV": {"r²SCAN+rVV10": 1.97, "r²SCAN": 1.96, "PBEsol": 1.53, "LDA": 1.75, "HSE06": 2.84}}, "layered hexagonal (held flat)": {"r²SCAN+rVV10": {"a_A": 3.239, "c_A": 5.004, "c_over_a": 1.545, "mean_u": 0.5, "least_and_most_buckling_of_a_column_A": [0.0, 0.0], "volume_per_cation_site_A3": 22.73, "by_element": {"Ga": {"coordination": 3.1, "bond_A": 1.862, "bader_charge_e": 1.7}, "In": {"coordination": 3.7, "bond_A": 2.08, "bader_charge_e": 1.66}, "N": {"coordination": 3.0, "bond_A": 1.87, "bader_charge_e": -1.7}}, "mean_stress_in_the_plane_GPa": -13.1}, "r²SCAN": {"a_A": 3.246, "c_A": 5.065}, "PBEsol": {"a_A": 3.244, "c_A": 5.027}, "LDA": {"a_A": 3.214, "c_A": 4.969}, "gap_eV": {"r²SCAN+rVV10": 2.04, "r²SCAN": 2.01, "PBEsol": 1.57, "LDA": 1.84, "HSE06": 2.88}, "last_filled_and_first_empty_levels'_shifts_from_the_wurtzite_phase_eV": {"HSE06": [0.22, 0.27]}}}, "r²SCAN+rVV10_structure_of_the_wurtzite_phase": {"cell_A": [[9.716, 0.0, 0.0], [0.0, 11.22, 0.0], [0.0, 0.0, 10.38]], "fractional_positions": {"Ga": "0.9993 0.0013 0.9999; 0.1656 0.2501 0.9996; 0.0009 0.1666 0.2501; 0.1625 0.4159 0.2472; 0.9963 0.9999 0.4999; 0.1627 0.2510 0.5001; 0.9999 0.1669 0.7495; 0.1625 0.4172 0.7535; 0.9988 0.5004 0.0000; 0.1651 0.7498 0.0003; 0.0019 0.6668 0.2501; 0.1631 0.9161 0.2467; 0.9960 0.4991 0.5001; 0.1621 0.7516 0.4999; 0.0005 0.6661 0.7496; 0.1635 0.9164 0.7538; 0.3326 0.0002 0.0009; 0.5006 0.2476 0.0034; 0.3310 0.1691 0.2476; 0.5024 0.4120 0.2479; 0.5042 0.2471 0.4967; 0.3316 0.1645 0.7529; 0.3317 0.5010 0.0048; 0.4983 0.7513 0.9969; 0.3305 0.6717 0.2479; 0.5004 0.9189 0.2469; 0.5027 0.7520 0.5038; 0.3296 0.6708 0.7530; 0.5012 0.9169 0.7535; 0.6679 0.0002 0.9998; 0.8337 0.2493 0.9997; 0.6685 0.1649 0.2497; 0.8356 0.4125 0.2500; 0.6713 0.9985 0.4997; 0.8336 0.2489 0.4997; 0.6683 0.1626 0.7495; 0.8368 0.4159 0.7504; 0.6689 0.4981 0.0006; 0.8364 0.7518 0.9973; 0.8363 0.9193 0.2495; 0.6736 0.4990 0.5012; 0.8352 0.7507 0.5032; 0.6697 0.6690 0.7507; 0.8349 0.9174 0.7503", "In": "0.3326 0.0001 0.4981; 0.5005 0.4147 0.7513; 0.3316 0.5016 0.4936; 0.6671 0.6676 0.2488", "N": "0.0003 0.0027 0.1879; 0.1651 0.2506 0.1874; 0.9990 0.1650 0.4396; 0.1511 0.4115 0.4337; 0.0002 0.0011 0.6894; 0.1669 0.2506 0.6903; 0.9999 0.1669 0.9383; 0.1657 0.4169 0.9426; 0.9979 0.5009 0.1883; 0.1647 0.7501 0.1878; 0.9984 0.6647 0.4398; 0.1518 0.9123 0.4338; 0.9998 0.4999 0.6893; 0.1644 0.7523 0.6894; 0.0005 0.6659 0.9379; 0.1651 0.9165 0.9424; 0.3312 0.0015 0.1916; 0.5007 0.2458 0.1907; 0.3317 0.1805 0.4343; 0.5149 0.4114 0.4372; 0.3316 0.9976 0.7032; 0.4999 0.2351 0.6844; 0.3329 0.1673 0.9417; 0.4989 0.4158 0.9556; 0.3330 0.5008 0.1957; 0.4884 0.7570 0.1827; 0.3334 0.6832 0.4352; 0.5141 0.9123 0.4344; 0.3200 0.5072 0.6977; 0.4994 0.7504 0.6933; 0.3317 0.6671 0.9413; 0.5007 0.9182 0.9412; 0.6685 0.9997 0.1881; 0.8348 0.2475 0.1888; 0.6697 0.1636 0.4384; 0.8343 0.4141 0.4385; 0.6681 0.9972 0.6892; 0.8329 0.2494 0.6892; 0.6669 0.1665 0.9389; 0.8342 0.4153 0.9388; 0.6694 0.4875 0.1866; 0.8467 0.7573 0.1843; 0.6682 0.6661 0.4535; 0.8341 0.9151 0.4388; 0.6799 0.5054 0.6883; 0.8361 0.7520 0.6918; 0.6674 0.6666 0.9417; 0.8338 0.9180 0.9384"}}, "run_times": ["one phase's search with PET-MAD, and its r²SCAN+rVV10 relaxations in our DFT code (96 atoms): 169 s on 4 vCPUs (AMD EPYC).", "one phase's search with PET-MAD, and its r²SCAN+rVV10 relaxations in our DFT code (96 atoms): 137 s on 8 vCPUs (AMD EPYC).", "one phase's r²SCAN+rVV10 relaxations in our DFT code as a clamped film, with starts and steps from PET-MAD (96 atoms): 112 s on 8 vCPUs (Intel Xeon).", "one route's r²SCAN+rVV10 relaxations and elastic bands in our DFT code, with starts and steps from PET-MAD (96 atoms): 683 s on 8 vCPUs (AMD EPYC 9755).", "r²SCAN+rVV10 single points in our DFT code, with a search for lower electronic states and Bader charges (96 atoms): 408 s on 8 vCPUs (AMD EPYC 9755).", "the phases, bands and saddle relaxed again in r²SCAN, in our DFT code, with steps from PET-MAD (96 atoms): 539 s on 8 vCPUs (AMD EPYC 9755).", "r²SCAN single points in our DFT code, with a search for lower electronic states (96 atoms): 114 s on 8 vCPUs (AMD EPYC 9755).", "the phases, bands and saddle relaxed again in PBEsol, in our DFT code, with steps from PET-MAD (96 atoms): 446 s on 8 vCPUs (AMD EPYC 9755).", "PBEsol single points in our DFT code, with a search for lower electronic states (96 atoms): 90 s on 8 vCPUs (AMD EPYC 9755).", "the phases, bands and saddle relaxed again in LDA, in our DFT code, with steps from PET-MAD (96 atoms): 370 s on 8 vCPUs (AMD EPYC 9755).", "LDA single points in our DFT code, with a search for lower electronic states (96 atoms): 58 s on 8 vCPUs (AMD EPYC 9755).", "HSE06 single points in our DFT code, with a search for lower electronic states (96 atoms): 30 s on one H100."]}